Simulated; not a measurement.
{"formula": "Sb2Se3", "space_group": "Pnma", "property": "a dopant's or impurity's charge states, levels and formation energy", "of": {"defect": "In on Sb's site", "site": ["Sb", "4c", 0.3552, 0.25, 0.9615]}, "series": ["Guests on Sb's site in Sb2Se3 (Pnma)", "In on Sb's site in different crystals"], "results": {"r²SCAN+rVV10": {"method": {"name": "r²SCAN+rVV10 supercell at one k-point, searched from several starting structures in PBEsol, corrected for its size, and set against HSE06's band edges, with the energies of the states that are stable or nearly so from a larger supercell of 120 atoms at four k-points", "program": "VASP 6.6.1 for the supercells and the alignment of the band edges, and our DFT code for the host's permittivities, gap in HSE06 and competing phases, with our own scripts for the search, the relaxations and the size correction", "known_error": "As it's run here, against 16 measured levels of s and p elements on a site (12 in Si or Ge), this method was 0.09 eV off on average, or 7% of the gap (34% at worst), where guessing mid-gap is 31% off. That passed our mark. It gave no value for 2 more. The tests of the method as it's run here weren't blind: the calculation, and our rules for which values count, were refined after results on those cases had been seen, though nothing was fitted to them. Formation energies were checked only for 8 interstitial 3d metals in Si, and were 0.43 eV (16%) from measured ones on average, and mostly too low.", "formation_energies": "They are VASP's, all lowered by 0.02 eV, which is our DFT code's difference from it on single points at a charge of 0, each with its own elements. That is because VASP's PAW files here are lighter."}, "values": {"host_band_gap_in_HSE06_eV": 1.41, "stable_charges": [0], "further_charges_may_be_stable": true, "transition_levels": [], "formation_energy_with_fermi_level_at_valence_band_top_eV": {"0": 0.48}, "formation_energy_with_fermi_level_in_mid_gap_eV": 0.48, "growth_for_these_energies": {"favours_the_defect": "most", "chemical_potentials_from_elements_at_0_K_eV": {"In": -1.01, "Sb": 0.0}, "in_equilibrium_with": ["solid InSbSe₃ from the Materials Project"]}}, "bader_charges": {"method": "Bader's partition of r²SCAN+rVV10's density in our DFT code, on VASP's structures and spins, in units of e. They are usually much smaller than formal charges.", "by_the_cell's_charge": {"0": {"guest": 1.17, "atom_that_it_replaces": 1.0, "nearest_neighbours": [{"element": "Se", "count": 5, "mean_charge": -0.7, "in_the_perfect_crystal": -0.67}]}, "−2": {"guest": 0.71, "atom_that_it_replaces": 1.0, "nearest_neighbours": [{"element": "Se", "count": 7, "mean_charge": -0.72, "in_the_perfect_crystal": -0.67}]}}}, "second_code": {"method": "Our DFT code repeated the stable states in r²SCAN+rVV10 as single points on VASP's structures and spins, with its own PAW files and its own energies of the elements. It then searched each for a lower electronic state, with the spin free and the atoms held. The structures, the band edges, any change in a larger supercell and any hydrogen-like estimate are taken from the first calculation, so those aren't checked.", "formation_energy_from_the_elements_in_mid_gap": {"VASP_eV": -0.51, "dft_eV": -0.53, "difference_as_percent": -4.1}, "search_by_charge": {"0": "It found no state more than 0.05 eV lower.", "−2": "It found no state more than 0.05 eV lower."}}}, "HSE06": {"method": {"name": "HSE06 supercell at one k-point, with the atoms relaxed from where r²SCAN+rVV10 left them after a search in PBEsol, and corrected for its size, with r²SCAN+rVV10's changes of energy in a larger supercell of 120 atoms at four k-points", "program": "Our DFT code, after the semilocal runs in VASP 6.6.1, with our own scripts for the search, the relaxations and the size correction", "known_error": "As it's run here, against 18 measured levels of s and p elements on a site (13 in Si or Ge), this method was 0.08 eV off on average, or 9% of the gap (36% at worst), and mostly too high, where guessing mid-gap is 32% off. That passed our mark. The tests of the method as it's run here weren't blind: the calculation, and our rules for which values count, were refined after results on those cases had been seen, though nothing was fitted to them."}, "values": {"host_band_gap_eV": 1.44, "stable_charges": [0, -2], "further_charges_may_be_stable": true, "transition_levels": [{"charges": "0/-2", "above_valence_band_eV": 1.24, "below_conduction_band_eV": 0.2}]}}, "DD-RSH-CAM": {"method": {"name": "DD-RSH-CAM supercell at one k-point, with the atoms relaxed from where r²SCAN+rVV10 left them after a search in PBEsol, and corrected for its size, with r²SCAN+rVV10's changes of energy in a larger supercell of 120 atoms at four k-points", "program": "Our DFT code, after the semilocal runs in VASP 6.6.1, with our own scripts for the search, the relaxations and the size correction", "known_error": "As it's run here, against 16 measured levels of s and p elements on a site (13 in Si or Ge), this method was 0.10 eV off on average, or 10% of the gap (42% at worst), and mostly too high, where guessing mid-gap is 31% off. That passed our mark. It gave no value for 2 more. The tests of the method as it's run here weren't blind: the calculation, and our rules for which values count, were refined after results on those cases had been seen, though nothing was fitted to them."}, "values": {"host_band_gap_eV": 1.37, "stable_charges": [0, -2], "further_charges_may_be_stable": true, "transition_levels": [{"charges": "0/-2", "above_valence_band_eV": 1.19, "below_conduction_band_eV": 0.18}]}}}, "formation_energy_from_the_elements_in_mid_gap": {"about": "The guest comes from its element at 0 K, and any atom that it replaces returns to its own, so no compound limits their chemical potentials. The Fermi level is in the middle of HSE06's gap, and each method has its own lowest charge there. The elements have r²SCAN's structures and magnetic orders in each method, but for weak moments and moves worth under 0.05 eV, and any change that r²SCAN found in a larger supercell is added in each. Unless it's noted otherwise, the r²SCAN and rev-vdW-DF2 values are VASP's, shifted by our DFT code's difference from it on single points in r²SCAN. The HSE06 value comes from the same code and supercells as its levels, with no dispersion forces. The rev-vdW-DF2 value comes from single points in VASP on r²SCAN's structures and spins, at each charge within 0.5 eV of the lowest in r²SCAN. HSE06's and rev-vdW-DF2's formation energies haven't been checked against measurements.", "r²SCAN+rVV10": {"program": "VASP, shifted towards our DFT code", "charge": 0, "energy_eV": -0.53}, "HSE06": {"program": "our DFT code", "charge": 0, "energy_eV": -0.47, "by_charge_with_fermi_level_at_valence_band_top_eV": {"0": -0.47, "−2": 2.01}}, "rev-vdW-DF2": {"program": "VASP, shifted towards our DFT code", "charge": 0, "energy_eV": -0.21}, "agreement": {"on_the_sign": "they agree", "spread_as_percent_of_the_mean_size": 79}}, "explaining_quantities": {"about": "These are for the first supercell, and the charges that came out stable, except those whose energy is only an estimate. Each functional relaxes from the last one's structure, and stops once it's predicted to gain under 8 meV more (16 in r²SCAN, after its first step), so distances may be a few hundredths of an Å off its own minimum, or still the last one's. One k-point can split bonds that should be equal, by as much as 6% for a soft centre in a narrow gap, and so a splitting of that size doesn't show a real distortion. A guest's move off its site may be false too. Orbitals are Kohn–Sham ones at the supercell's one k-point, which misses the band edges, and count from that functional's own valence-band top with no correction for the cell's charge, so they aren't transition levels. The nearest atoms needn't all be bonded.", "host_band_edges_on_r²SCAN+rVV10's_structure_with_the_mean_potentials_aligned": {"r²SCAN+rVV10": {"valence_band_top_eV": 0.0, "conduction_band_bottom_eV": 1.09}, "HSE06": {"valence_band_top_eV": -0.21, "conduction_band_bottom_eV": 1.21}}, "host_static_permittivity_in_r²SCAN_principal_values": [12.8, 101.4, 108.6], "r²SCAN+rVV10": {"moments_and_shares": "within VASP's atomic spheres", "nearest_atoms_of_the_replaced_atom_Å": {"Se": [2.6, 2.8, 2.81, 2.99, 3.01]}, "by_charge": {"0": {"nearest_atoms_Å": {"Se": [2.6, 2.72, 2.73, 2.79, 2.8]}, "guest_off_its_site_Å": 0.42, "largest_move_of_a_host_atom_Å": 0.42, "the_cell's_moment_μB": 0, "highest_filled_orbital": {"eV": -0.11, "percent_on_the_guest": 0}, "lowest_empty_orbital": {"eV": 1.29, "percent_on_the_guest": 12}}, "-2": {"is_settled": false, "no_atom_moved_in_this_functional": true, "nearest_atoms_Å": {"Se": [2.93, 3.02, 3.02, 3.08, 3.1, 3.17, 3.19]}, "guest_off_its_site_Å": 0.46, "largest_move_of_a_host_atom_Å": 0.19, "the_cell's_moment_μB": 0, "highest_filled_orbital": {"eV": 0.64, "percent_on_the_guest": 32}, "lowest_empty_orbital": {"eV": 1.36, "percent_on_the_guest": 1}}}}, "HSE06": {"moments_and_shares": "Hirshfeld's and Voronoi's, in our DFT code", "nearest_atoms_of_the_replaced_atom_Å": {"Se": [2.58, 2.79, 2.8, 2.97, 2.99]}, "by_charge": {"0": {"nearest_atoms_Å": {"Se": [2.58, 2.72, 2.72, 2.78, 2.79]}, "largest_move_of_a_host_atom_Å": 0.45, "the_cell's_moment_μB": 0, "highest_filled_orbital": {"eV": -0.12, "percent_on_the_guest": 0}, "lowest_empty_orbital": {"eV": 1.7, "percent_on_the_guest": 7}}, "-2": {"nearest_atoms_Å": {"Se": [2.95, 3.05, 3.05, 3.08, 3.1, 3.2, 3.21]}, "guest_off_its_site_Å": 0.48, "largest_move_of_a_host_atom_Å": 0.23, "the_cell's_moment_μB": 0, "highest_filled_orbital": {"eV": 0.67, "percent_on_the_guest": 27}, "lowest_empty_orbital": {"eV": 1.8, "percent_on_the_guest": 0}}}}, "DD-RSH-CAM": {"moments_and_shares": "Hirshfeld's and Voronoi's, in our DFT code", "nearest_atoms_of_the_replaced_atom_Å": {"Se": [2.58, 2.79, 2.8, 2.98, 3.0]}, "by_charge": {"0": {"nearest_atoms_Å": {"Se": [2.6, 2.72, 2.73, 2.79, 2.8]}, "guest_off_its_site_Å": 0.43, "the_cell's_moment_μB": 0, "highest_filled_orbital": {"eV": -0.12, "percent_on_the_guest": 0}, "lowest_empty_orbital": {"eV": 1.62, "percent_on_the_guest": 7}}, "-2": {"nearest_atoms_Å": {"Se": [2.93, 3.03, 3.03, 3.08, 3.1, 3.19, 3.2]}, "guest_off_its_site_Å": 0.46, "largest_move_of_a_host_atom_Å": 0.21, "the_cell's_moment_μB": 0, "highest_filled_orbital": {"eV": 0.7, "percent_on_the_guest": 27}, "lowest_empty_orbital": {"eV": 1.72, "percent_on_the_guest": 0}}}}}, "structure": {"host": {"relaxed_in": "r²SCAN+rVV10", "relaxed_by": "our DFT code", "cell": {"a": 12.011, "b": 3.989, "c": 11.609}, "sites": [["Sb", "4c", 0.0304, 0.25, 0.171], ["Sb", "4c", 0.3552, 0.25, 0.9615], ["Se", "4c", 0.0531, 0.25, 0.6286], ["Se", "4c", 0.2104, 0.25, 0.3061], ["Se", "4c", 0.3721, 0.25, 0.5542]], "starting_structure": "a measured one from the Crystallography Open Database"}, "defect_in_r²SCAN+rVV10": {"supercell_vectors_Å": [[0.0, 0.0, -11.609], [0.0, -11.966, 0.0], [-12.011, 0.0, 0.0]], "the_16_nearest_atoms_from_the_guest_by_charge_Å": {"0": [["Se", 2.36, 0.0, -1.09], ["Se", -1.16, 1.91, -1.56], ["Se", -1.16, -1.93, -1.54], ["Se", 0.68, -1.88, 1.95], ["Se", 0.68, 1.89, 1.96], ["Sb", 3.13, -1.97, 0.96], ["Se", -3.08, 1.9, 1.27], ["Sb", 3.13, 1.99, 0.97], ["Sb", 0.99, 1.96, -3.19], ["Sb", 0.99, -2.01, -3.19], ["Se", -3.1, -2.09, 1.27], ["Sb", -0.4, 3.96, 0.18], ["Sb", -0.4, -3.97, 0.18], ["Se", 1.98, 4.0, -0.89], ["Se", 1.99, -4.01, -0.89], ["Se", -0.16, -0.03, -4.56]], "-2, not settled": [["Se", 2.65, 0.0, -1.26], ["Se", -0.56, 2.09, -2.11], ["Se", -0.52, -2.09, -2.11], ["Se", 1.5, -2.04, 1.75], ["Se", 1.51, 2.06, 1.75], ["Se", -2.33, 1.96, 0.88], ["Se", -2.3, -2.03, 0.89], ["Se", -1.41, 0.0, 3.74], ["Sb", 0.35, 3.98, -0.35], ["Sb", 0.35, -3.99, -0.36], ["Sb", -3.58, -0.03, 2.15], ["Sb", 3.75, 1.92, 0.47], ["Sb", 3.75, -1.92, 0.5], ["Sb", 1.61, 1.96, -3.57], ["Sb", 1.63, -2.02, -3.58], ["Sb", 2.55, 0.02, 3.94]]}}}, "notes": {"on all the methods": ["Charges from 0 to −2 were calculated, in a supercell of 60 atoms whose images lie 11.6 Å apart. There, at one mean-value k-point, away from Γ, VASP relaxed 69 defect structures with PBEsol, and then, with r²SCAN+rVV10, the best at each charge that the defect held. A relaxation stops, often at its first step in the second functional, once it is predicted to gain under 4 meV more in the first or 8 meV in the second (16 after its first step), and that gain is counted. One that runs out of steps may have up to 50 meV left. The size correction (after Kumagai and Oba) uses a static permittivity of 13 to 109 by axis. Of the structures in PBEsol, 28 began from random distortions on the reported site, at charges of 0, −1 and −2, and two of these came to no usable end. Where PBEsol left other forms near the best there, the lowest few were relaxed in r²SCAN+rVV10 too. Last, four in PBEsol began from the best structure of a nearby charge. That stage found no clearly lower state that is counted. Each of two sites of Sb had its own search through the charges. The numbers here are for the site Sb2, on which the defect costs least in r²SCAN+rVV10, to within 0.05 eV, at a charge of 0.", "The levels on the other site are only for information, and are from r²SCAN+rVV10's energies in the first supercell, counted from HSE06's valence-band top. On Sb1 it costs 0.17 eV more in mid-gap, and has (0/−2) at 1.06 eV.", "Only the nearest neighbours are listed, so longer bonds may be left out.", "An element's sites are numbered in the order in which the structure lists them.", "Every value leaves out spin–orbit coupling, which in r²SCAN+rVV10 narrows the host's gap by 0.09 eV (8%).", "The host was relaxed with its symmetry kept. On a coarser k-mesh that both codes took, VASP's gap with the supercell's PAW files differs from our DFT code's in HSE06 by −0.030 eV (−2.1%), and in DD-RSH-CAM by −0.054 eV (−4.0%). The conduction-band bottom is set by our DFT code's gap, so depths below it from VASP's cells would change by as much against VASP's own.", "DD-RSH-CAM's share of exact exchange comes from the electronic permittivity in r²SCAN, and wasn't made self-consistent. Fitted to the screening in the random-phase approximation on r²SCAN's bands, its inverse range is 1.19 Å⁻¹.", "The search can still miss a lower structure. In 91 settled defects of a random sample, twelve further random starting structures at each charge that they held lowered the least energy at some Fermi level by over 0.1 eV in 11, in r²SCAN's first supercell. The median of those falls was 0.4 eV (17% of the gap), and the largest 1.9 eV. Counting unstable charges too, 27 of 424 states fell by over 0.1 eV. This record's values include no such further random structures.", "To scale any error here, 0.1 eV is 7.1% of this crystal's gap in HSE06. The tests and other runs of ours that the methods' notes cite mostly used earlier builds of the programs."], "on r²SCAN+rVV10": ["Aligned by the mean electrostatic potential, HSE06's valence-band top lies 0.21 eV below r²SCAN+rVV10's, and its conduction-band bottom 0.12 eV above r²SCAN+rVV10's, whose gap is 1.09 eV with the supercell's settings. Unless it is said below, a deep level stays put while those edges move, so its depth changes by that edge's shift.", "With r²SCAN+rVV10, VASP also relaxed the states that are stable or nearly so in a larger supercell, of 120 atoms whose images lie 16.7 Å apart, and corrected them likewise. That changed their energies by +0.01 eV at 0, +0.01 eV at −1 and +0.05 eV at −2. In that cell they and the perfect crystal were last relaxed with four k-points in place of one, which by itself changed their energies by up to 0.01 eV, except that a state with a trapped or a widely spread carrier kept one, and takes that change from a state without it. The results include those changes, while the structures and the relaxation that follows a capture are the first cell's. Any other charge takes the change of the nearest one that was repeated. Counting from the valence-band top, the first cell alone gave (0/−2) at 1.17 eV. Not all of that is settled.", "At a charge of −2, it has 7 Se at 2.93 to 3.19 Å, where Sb had 5 Se at 2.60 to 2.99 Å, and lies 0.5 Å off the site. At a charge of 0, it has 5 Se at 2.60 to 2.80 Å, where Sb had 5 Se at 2.60 to 2.99 Å, and lies 0.4 Å off the site.", "The following capture's numbers are only for information, and aren't settled, since the energy of one of its two charges isn't. At a charge of −2 the defect can capture a hole from the valence-band top, which frees 0.98 eV. The atoms then move, by 6.8 amu^½ Å in mass-weighted distance, and give 0.31 eV to phonons, so the emission peaks at 0.66 eV. Of that relaxation, 0.07 eV is the correction for the cell's size, mostly for the ions' polarisation beyond it. The motion and its forces are only those within the cell. By the forces that set off that motion, the phonons' mean energy is 12 meV, and so the Huang–Rhys factor is 25. That makes the band 0.15 eV wide at half its height in the cold, and 0.30 eV at 300 K. The two states' parabolas cross 0.35 eV up, which is the classical barrier to capture without light. Any error in HSE06's gap passes into these energies. This capture is at the level (−1/−2), 0.98 eV above the valence-band top and 0.44 eV below the conduction-band bottom. That isn't among the levels above, since the state at a charge of −1 misses being stable by 0.21 eV where it comes nearest. In that state, with one unpaired electron and 39% of the atoms' spin on one In, it has 5 Se at 2.74 to 2.95 Å, where Sb had 5 Se at 2.60 to 2.99 Å.", "No run was made at a positive charge, since the search stops where PBEsol shows no level of the defect's own for more holes, so such a state isn't ruled out. No sure result came of the search for a distortion that traps a hole at a charge of −2, so a lower state at a charge of −1 may have been missed.", "The charge −1 misses being stable by 0.21 eV. But its electron is taken to move with the conduction-band bottom from r²SCAN to HSE06, which adds 0.12 eV, while those at −2 aren't, in much the same structure. So it may be stable, and its energy and levels aren't settled. Whether a charge more negative than 0 is stable isn't known, since that turns on an energy that this method can't give.", "These numbers aren't settled, and are only for information. With the Fermi level at the valence-band top, the formation energy came out at 1.89 eV at a charge of −1 and 2.86 eV at −2. Counted from the valence-band top, the runs put the level (0/−2) at 1.19 eV.", "The chemical potentials rest on energies at 0 K in r²SCAN+rVV10, by our DFT code, of the elements, the host and any competing phases, each relaxed within its symmetry and searched for lower magnetic states in small cells. Those phases were picked from lists of known and predicted crystals by earlier calculations and learned potentials' estimates, so one may have been missed. Unmeasured cells that seem to be only the host with a little of the guest weren't counted.", "The formation energy depends only on the difference between the two chemical potentials, and other pairs may give the same.", "The potentials depend on a compound of which our lists have no measured structure. If it isn't really so stable, the defect would usually cost less."], "on HSE06": ["Our DFT code then relaxed the perfect cell and three of the defect's structures in HSE06, on the same lattice but without dispersion forces. The perfect cell's atoms moved by up to 0.03 Å, which gained 0.14 eV, and the defect's structures were given the same moves beforehand. The valence-band top and the gap of 1.44 eV are HSE06's by our DFT code for the crystal's own cell, whose atoms were relaxed likewise, but on a k-mesh and with its symmetry kept. That widened the gap by 0.03 eV.", "At each structure's end our DFT code searched for a lower electronic state, with the net spin free. The atoms were held in that search, so it can miss a state that is lower only once they have moved. For the states that count it found none more than 0.03 eV lower.", "With r²SCAN+rVV10, VASP also relaxed the states that are stable or nearly so in a larger supercell, of 120 atoms whose images lie 16.7 Å apart, and corrected them likewise. That changed their energies by +0.01 eV at 0, +0.01 eV at −1 and +0.05 eV at −2. In that cell they and the perfect crystal were last relaxed with four k-points in place of one, which by itself changed their energies by up to 0.01 eV, except that a state with a trapped or a widely spread carrier kept one, and takes that change from a state without it. HSE06 wasn't run in that cell, and its energies at those charges are given the same changes. Any other charge takes the change of the nearest one that was repeated.", "As the Fermi level rises through the gap, the defect's charge goes from 0 to −2. (0/−2) lies 1.24 eV above the valence-band top and 0.20 eV below the conduction-band bottom. It takes more than one electron at once (negative U), and there the charge −1 lies 0.13 eV higher. No positive state was found to be stable in the gap.", "Counting from the valence-band top, the study from r²SCAN+rVV10's energies, in HSE06's gap of 1.41 eV on r²SCAN's structure, has (0/−2) at 1.19 eV. Not all of that study's levels are settled.", "At a charge of −2, it has 7 Se at 2.95 to 3.21 Å, where Sb had 5 Se at 2.57 to 2.98 Å, and lies 0.5 Å off the site. At a charge of 0, it has 5 Se at 2.58 to 2.79 Å, where Sb had 5 Se at 2.57 to 2.98 Å, and lies 0.4 Å off the site.", "The defect's own relaxation in HSE06 gained 0.01 eV at 0, 0.02 eV at −1 and 0.04 eV at −2.", "The following capture's numbers are only for information, and aren't settled, since one of its two states isn't counted as stable. At a charge of −2 the defect can capture a hole from the valence-band top, which frees 1.10 eV. The atoms then move, by 7.0 amu^½ Å in mass-weighted distance, and give 0.38 eV to phonons, so the emission peaks at 0.73 eV. Of that relaxation, 0.08 eV is the correction for the cell's size, mostly for the ions' polarisation beyond it. The motion and its forces are only those within the cell. By the forces that set off that motion, the phonons' mean energy is 13 meV, and so the Huang–Rhys factor is 29. That makes the band 0.17 eV wide at half its height in the cold, and 0.33 eV at 300 K. The two states' parabolas cross 0.35 eV up, which is the classical barrier to capture without light. Any error in HSE06's gap passes into these energies. This capture is at the level (−1/−2), 1.10 eV above the valence-band top and 0.34 eV below the conduction-band bottom. That isn't among the levels above, since the state at a charge of −1 misses being stable by 0.13 eV where it comes nearest. In that state, with one unpaired electron and 34% of the atoms' spin on one In, it has 5 Se at 2.71 to 2.94 Å, where Sb had 5 Se at 2.57 to 2.98 Å.", "No run was made at a positive charge, since the search stops where PBEsol shows no level of the defect's own for more holes, so such a state isn't ruled out. That near the conduction-band bottom, and at so high a charge, (0/−2) may not lie in the gap at all, given the error of the correction for the cell's size. No sure result came of the search for a distortion that traps a hole at a charge of −2, so a lower state at a charge of −1 may have been missed."], "on DD-RSH-CAM": ["Our DFT code then relaxed the perfect cell and three of the defect's structures in DD-RSH-CAM, on the same lattice but without dispersion forces. The perfect cell's atoms moved by up to 0.03 Å, which gained 0.07 eV, and the defect's structures were given the same moves beforehand. The valence-band top and the gap of 1.37 eV are DD-RSH-CAM's by our DFT code for the crystal's own cell, whose atoms were relaxed likewise, but on a k-mesh and with its symmetry kept. That widened the gap by 0.02 eV. DD-RSH-CAM's share of exact exchange falls from 100% at short range to 7% at long range, which is the inverse of the crystal's electronic permittivity, and is half way between at 0.4 Å.", "At each structure's end our DFT code searched for a lower electronic state, with the net spin free. The atoms were held in that search, so it can miss a state that is lower only once they have moved. For the states that count it found none more than 0.03 eV lower.", "With r²SCAN+rVV10, VASP also relaxed the states that are stable or nearly so in a larger supercell, of 120 atoms whose images lie 16.7 Å apart, and corrected them likewise. That changed their energies by +0.01 eV at 0, +0.01 eV at −1 and +0.05 eV at −2. In that cell they and the perfect crystal were last relaxed with four k-points in place of one, which by itself changed their energies by up to 0.01 eV, except that a state with a trapped or a widely spread carrier kept one, and takes that change from a state without it. DD-RSH-CAM wasn't run in that cell, and its energies at those charges are given the same changes. Any other charge takes the change of the nearest one that was repeated.", "As the Fermi level rises through the gap, the defect's charge goes from 0 to −2. (0/−2) lies 1.19 eV above the valence-band top and 0.18 eV below the conduction-band bottom. It takes more than one electron at once (negative U), and there the charge −1 lies 0.12 eV higher. No positive state was found to be stable in the gap.", "Counting from the valence-band top, the study from r²SCAN+rVV10's energies, in HSE06's gap of 1.4 eV, has (0/−2) at 1.19 eV. That puts (0/−2) 0.22 eV below HSE06's conduction-band bottom. Not all of that study's levels are settled.", "At a charge of −2, it has 7 Se at 2.93 to 3.20 Å, where Sb had 5 Se at 2.57 to 2.98 Å, and lies 0.5 Å off the site. At a charge of 0, it has 5 Se at 2.60 to 2.80 Å, where Sb had 5 Se at 2.57 to 2.98 Å, and lies 0.4 Å off the site.", "The defect's own relaxation in DD-RSH-CAM gained 0.01 eV at 0, 0.01 eV at −1 and 0.02 eV at −2.", "The following capture's numbers are only for information, and aren't settled, since one of its two states isn't counted as stable. At a charge of −2 the defect can capture a hole from the valence-band top, which frees 1.07 eV. The atoms then move, by 6.6 amu^½ Å in mass-weighted distance, and give 0.32 eV to phonons, so the emission peaks at 0.75 eV. Of that relaxation, 0.07 eV is the correction for the cell's size, mostly for the ions' polarisation beyond it. The motion and its forces are only those within the cell. By the forces that set off that motion, the phonons' mean energy is 13 meV, and so the Huang–Rhys factor is 25. That makes the band 0.15 eV wide at half its height in the cold, and 0.31 eV at 300 K. The two states' parabolas cross 0.44 eV up, which is the classical barrier to capture without light. Any error in DD-RSH-CAM's gap passes into these energies. This capture is at the level (−1/−2), 1.07 eV above the valence-band top and 0.30 eV below the conduction-band bottom. That isn't among the levels above, since the state at a charge of −1 misses being stable by 0.12 eV where it comes nearest. In that state, with one unpaired electron and 31% of the atoms' spin on one In, it has 5 Se at 2.72 to 2.94 Å, where Sb had 5 Se at 2.57 to 2.98 Å.", "No run was made at a positive charge, since the search stops where PBEsol shows no level of the defect's own for more holes, so such a state isn't ruled out. That near the conduction-band bottom, and at so high a charge, (0/−2) may not lie in the gap at all, given the error of the correction for the cell's size. No sure result came of the search for a distortion that traps a hole at a charge of −2, so a lower state at a charge of −1 may have been missed."]}, "run_times": ["HSE06 single point, with a search for lower states, in our DFT code, 2 runs (60 atoms): 223 to 604 s each on 8 vCPUs (AMD EPYC).", "HSE06 relaxation, with a search for lower states, in our DFT code, 4 runs (60 atoms): 258 to 613 s each on 8 vCPUs (AMD EPYC, Intel Xeon).", "HSE06 band edges of the host in our DFT code (20 atoms): 21 s on 16 vCPUs (AMD EPYC).", "HSE06 relaxation of the host's own cell in our DFT code (20 atoms): 90 s on 8 vCPUs (AMD EPYC).", "HSE06 band edges of the host in our DFT code (20 atoms): 42 s on 8 vCPUs (Intel Xeon).", "DD-RSH-CAM single point, with a search for lower states, in our DFT code, 2 runs (60 atoms): 271 to 571 s each on 8 vCPUs (AMD EPYC).", "DD-RSH-CAM relaxation, with a search for lower states, in our DFT code, 4 runs (60 atoms): 269 to 1,213 s each on 8 vCPUs (AMD EPYC, Intel Xeon).", "DD-RSH-CAM band edges of the host in our DFT code (20 atoms): 33 s on 16 vCPUs (AMD EPYC).", "DD-RSH-CAM relaxation of the host's own cell in our DFT code (20 atoms): 147 s on 8 vCPUs (AMD EPYC).", "DD-RSH-CAM band edges of the host in our DFT code (20 atoms): 92 s on 8 vCPUs (AMD EPYC).", "HSE06 single point of a reference in our DFT code, 2 runs (1 to 2 atoms): 15 to 18 s each on 8 vCPUs (AMD EPYC).", "r²SCAN+rVV10 single point, with a search for lower states, in our DFT code, 3 runs (60 atoms): 96 to 184 s each on 8 vCPUs (AMD EPYC, Intel Xeon).", "r²SCAN+rVV10 single point of a reference in our DFT code, 2 runs (1 to 2 atoms): 3 to 10 s each on 8 vCPUs (AMD EPYC)."]}